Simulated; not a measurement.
{"formula": "C12H18", "space_group": "P-1", "property": "band gap under pressure", "method": {"name": "r²SCAN+rVV10, from cells of slightly less and more volume with the shape and atoms relaxed, at 0 K", "program": "dft", "known_error": "In our tests of r²SCAN on nine mostly stiff crystals without moments, the gap's dE/d ln V was on average 1.0 eV from the measured one and its dE/dP 7 meV per GPa, though a soft crystal's error per GPa can be many times that."}, "notes": ["Its molecules, chains or layers are only weakly bound to one another, so the modulus, and any slope per GPa, is rough.", "The remaining notes are on the crystal's structure and ground state.", "In a crystal of molecules, the gap in r²SCAN+rVV10 was typically 35 to 45% narrower than by G₀W₀ in our tests."], "caution": "Some of these results are doubtful; see the notes after them.", "values": {"gap_slope_with_pressure_meV_per_GPa": -169, "gap_slope_with_log_volume_eV": 2.06, "least_direct_gap_slope_with_log_volume_eV": 0.98, "hydrostatic_bulk_modulus_GPa": 12.2}, "structure": {"cell": {"a": 5.17, "b": 5.977, "c": 7.946, "alpha": 104.52, "beta": 100.06, "gamma": 101.01}, "sites": [["C", "2i", 0.0669, 0.118, 0.1841], ["C", "2i", 0.1201, 0.8156, 0.9326], ["C", "2i", 0.1518, 0.2557, 0.3798], ["C", "2i", 0.1816, 0.9296, 0.117], ["C", "2i", 0.2626, 0.6276, 0.8615], ["C", "2i", 0.3672, 0.8451, 0.242], ["H", "2i", 0.02, 0.1857, 0.4587], ["H", "2i", 0.1474, 0.4418, 0.3992], ["H", "2i", 0.1644, 0.4509, 0.8672], ["H", "2i", 0.271, 0.6114, 0.723], ["H", "2i", 0.3574, 0.2532, 0.4391], ["H", "2i", 0.324, 0.882, 0.3743], ["H", "2i", 0.3441, 0.6532, 0.1922], ["H", "2i", 0.4712, 0.6727, 0.9389], ["H", "2i", 0.4185, 0.0701, 0.7418]], "relaxed_in": "r²SCAN+rVV10", "starting_structure": "a measured one from the Crystallography Open Database"}, "ground_state": {"method": "r²SCAN+rVV10", "program": "dft", "energy_above_hull_meV_per_atom": 66, "band_gap_eV": 4.11, "magnetic_order": "none"}, "notes_on_the_results": {"notes": ["With 2% less and more volume (steps of 0.02 in ln V), and the shape and atoms relaxed, the pressure changes by +0.26 and −0.22 GPa, which is a bulk modulus of 12.2 GPa. Each 1% of volume changes a by 0.33%, b by 0.34% and c by 0.26%, and the angles too.", "The r²SCAN+rVV10 gap changes by −43 meV when squeezed and by +40 meV when stretched, so dE/d ln V is 2.06 eV and dE/dP is −169.4 meV per GPa.", "The least direct gap changes by −19 meV when squeezed and by +21 meV when stretched, so its dE/d ln V is 0.98 eV and its dE/dP is −80.3 meV per GPa.", "A slope of under 1 eV in the volume is within the method's error, so even its sign is unsure.", "The remaining notes are on the crystal's structure and ground state.", "Its volume ends 7% smaller than in the measured structure from which it began. The calculation leaves out thermal and zero-point expansion."]}, "run_times": {"this_property": ["r²SCAN+rVV10 relaxation in a fixed cell, 11 runs (30 atoms, 210 k-points): from 11 s (2 steps) to 39 s (5 steps) on 16 vCPUs, summing to 4.2 min.", "r²SCAN+rVV10 single point with band energies, 3 runs (30 atoms, 48 k-points): from 7 s (bands at 79 k-points) to 8 s (bands at 86 k-points) on 16 vCPUs, summing to 22 s.", "Together these used 72 vCPU-minutes."]}}